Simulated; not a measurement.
{"formula": "Cr2ZnC", "space_group": "P6_3/mmc", "property": "optical response and colour of a metal", "method": {"name": "r²SCAN", "program": "dft", "known_error": "In our tests on 21 metals, its reflectance near 633 nm missed the measured one by 4 percentage points in the median, but by 19 to 28 in copper, TiN and AuAl₂, and in an earlier test by 38 in VN."}, "notes": ["The spectrum is that of independent particles, without local fields or spin–orbit coupling. The free electrons' damping isn't calculated, but taken as 0.1 eV. The transitions between bands are smeared by 0.1 eV, and their lifetimes, which would smooth peaks and dips, are left out.", "A reflectance is a flat surface's at normal incidence, and the colour is that of its mirror reflection in daylight. They and ε are means over polarisations. The film is free-standing and has that mean ε, and the sunlight is AM1.5G. The sphere is far smaller than the wavelength, and a value for a range is a mean over photon energy.", "These are the figures of the magnetic order that is given, and can change much with that order. The plasma energy and colour can be far off if the moments are false. Its magnetic order, with its orbitals, has less symmetry than the structure, and so adds to any difference between polarisations. Domains, or warmth, would average that part out.", "The lowest plasmon is taken as the first energy at which ε₁ rises through zero with an ε₂ under 2, or under 5 if that zero is sharp. The strongest peak of energy loss can lie far higher. Over 8 eV ε₁ often grazes zero, so the plasmon can be many eV wide, and another zero could have counted. Its energy hasn't been tested against measurement.", "The remaining notes are on the crystal's structure and ground state.", "r²SCAN puts the magnetic metals Cr, Fe and Co too low in energy beside many of their compounds, so one that has been made can seem unstable, most of all where that element is among its competing phases.", "r²SCAN can give a metal moments that are too large, or that the real one lacks, and can choose the wrong order."], "caution": "The crystal's structure or ground state is in some doubt; see the notes after the results.", "structure": {"cell": {"a": 2.847, "c": 12.877}, "sites": [["Cr", "4f", "1/3", "2/3", 0.5851], ["Zn", "2c", "1/3", "2/3", 0.25], ["C", "2a", 0, 0, 0]], "relaxed_in": "r²SCAN", "starting_structure": "a calculated one from the Open Quantum Materials Database"}, "values": {"unscreened_plasma_energy_of_free_electrons_eV": 3.03, "polarisation_of_plasmon_and_onset": "across c", "lowest_plasmon_eV": 14.28, "interband_onset_eV": null, "reflectance_percent": {"450 nm": 50, "550 nm": 53, "633 nm": 53, "650 nm": 53}, "permittivity_at_633_nm": {"ε1": 8.6, "ε2": 25}, "interband_ε2": {"0.5 eV": 32, "0.75 eV": 32, "1 eV": 22, "1.25 eV": 26, "1.5 eV": 23, "2 eV": 25, "3 eV": 15, "5 eV": 11}, "colour_CIELAB": {"L*": 78, "a*": -2, "b*": 3, "C*": 3}, "sunlight_absorbed_by_an_opaque_piece_percent": 46, "daylight_through_a_10_nm_film_percent": 19, "width_of_hyperbolic_range_eV": null, "absorption_of_a_small_sphere_in_water_um2_per_um3": {"400 to 700 nm": 13, "700 to 1350 nm": 4.4}, "mean_interband_ε2_from_800_to_2500_nm": 27}, "ground_state": {"method": "r²SCAN", "program": "dft", "energy_above_hull_meV_per_atom": 73, "magnetic_order": "antiferromagnetic"}, "notes_on_the_results": {"notes": ["The free electrons' plasma energy is 3.03 eV (3.6 across c and 1.2 along c). The plasmon is given for light polarised across c, where the crystal conducts best. That polarisation's ε₁ first rises through zero at 0.91 eV, but with an ε₂ of 25 that is too damped to count as a plasmon. The lowest zero that is sharp, or has little loss, is the plasmon at 14.28 eV.", "Up to 8 eV, the mean ε₂ of the transitions between bands has a local peak of 14 at 5.5 eV. For light polarised across c, the ε₂ of the transitions between bands is already over 1 at 0.3 eV, the lowest energy that is looked at, so no onset is given. A clear window, in which it stays under 1 just above the plasmon, is looked for only where the plasmon lies under 5 eV.", "At 633 nm, depending on the polarisation, it reflects 51% across c and 57% along c, a contrast of 7 points by the unrounded values.", "The absorption of a small sphere of it in water has no strong, clear peak between 0.5 and 5 eV, but rises to 35 μm² per μm³ by 5 eV. The sphere's plasmon needs ε₁ near −3.5 and a small ε₂.", "From 2.38 eV to 3.70 eV, ε₁ is negative for one polarisation and positive for another, and that is the widest of several such stretches. But to count as hyperbolic it has to be larger in size than ε₂ in both, and no such range is 0.05 eV wide. Within that stretch it comes nearest at 3.11 eV, where ε is 0.85 + 14i across c and −2.6 + 14i along c.", "The order of its spins splits polarisations that the structure makes alike, so its contrast between polarisations and any hyperbolic range may owe something to that order, and aren't given as values.", "The remaining notes are on the crystal's structure and ground state.", "In its magnetic order, a distortion strains the crystal by up to 0.5% and shifts atoms by up to 0.05 Å, which is averaged out in the structure that is given."]}, "run_times": {"this_property": ["r²SCAN single point with independent-particle optics (16 atoms, 504 k-points, 252-point k-mesh for the optics, 192 bands, k·p interpolation between the k-points, spin-polarised): 1.9 min on 16 vCPUs (AMD EPYC)."]}}